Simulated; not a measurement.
{"formula": "SrPb2PtO6", "space_group": "P2_1/c", "property": "Bader charges", "method": {"name": "r²SCAN, with Bader's analysis of the density", "program": "our DFT code", "known_error": "In our tests on over 100 crystals, our DFT code's and VASP's mean charges of an element differed by 0.01 e in the median, and by about 0.3 e at most, in perchlorates, where our DFT code's match a calculation with all the electrons."}, "notes": ["A Bader charge is not an oxidation state: in a salt it's usually smaller, and in an alloy it also counts how the atoms share the space.", "Our own script averages the atoms' charges, and gives any maximum of the density on a bond between two like atoms of a non-metal or metalloid to those atoms.", "Electrons between the atoms, as in an electride, count as an atom's unless the density has a maximum there.", "The values leave out spin–orbit coupling."], "values": {"mean_charges_e": {"Sr": 1.63, "Pb": 1.55, "Pt": 1.74, "O": -1.08}, "mean_basin_volumes_Å3": {"Sr": 17.0, "Pb": 19.2, "Pt": 12.0, "O": 13.0}}, "structure": {"cell": {"a": 5.64, "b": 6.237, "c": 9.96, "beta": 123.81}, "sites": [["Sr", "2a", 0, 0, 0], ["Pb", "4e", 0.2163, 0.0326, 0.7239], ["Pt", "2d", 0.5, 0, 0.5], ["O", "4e", 0.1773, 0.1586, 0.4794], ["O", "4e", 0.2155, 0.7388, 0.8872], ["O", "4e", 0.4181, 0.111, 0.2903]], "relaxed_in": "r²SCAN", "starting_structure": "a calculated one from the Alexandria database"}, "ground_state": {"method": "r²SCAN", "program": "our DFT code", "energy_above_hull_meV_per_atom": 72, "magnetic_order": "none"}, "run_times": {"this_property": ["Our DFT code, r²SCAN single point with Bader charges (20 atoms, 288 k-points): 31 s on 16 vCPUs (Intel Xeon)."]}}